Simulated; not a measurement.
{"formula": "Ba2Cu5Ga4", "space_group": "Fmmm", "property": "orbital make-up of the electronic states", "method": {"name": "r²SCAN, with Löwdin's projections of the states", "program": "our DFT code", "known_error": "In our tests on 61 crystals, our DFT code and VASP agreed within 0.05 eV on a centre and 1 point on a share nine times in ten, but another choice of orbitals often changes a share by 10 to 60% of itself, and typically moves a centre by 0.1 eV, or by 0.3 for an early metal's d and 0.7 for a metal's p."}, "notes": ["Our DFT code projects the states on free atoms' orbitals, made orthogonal by Löwdin's method, and our own script averages over energy, so counts and shares are approximate.", "A shell's centre is the mean energy of the middle 80% of its filled states, over all its element's atoms, and its marks are the means around their 10% and 90% points. Its count includes its share of the bonds, so a formally empty shell has one too.", "Energies are from the Fermi level, and states are counted down to −12 eV, or −17 for Ba 5p, Ga 4s and Ga 4p. A shell may have gaps between its marks, so its centre is a mean and needn't be a level. Weight in a distant band can pull a mark far out, and the centre too.", "Densities of states are of both spins, and are converged to about 5%, except beside narrow peaks and in dips. Those at the Fermi level are averaged over about 0.1 eV, so beside a steep edge they take in its tail.", "The rest of the states lies in shells that aren't named, such as most elements' outer s, or in no orbital, as between the atoms. Most metals' empty p shells aren't projected on, so their neighbours' counts and shares take in part of that weight.", "The empty d shell of Ba is projected on for the shares, and not for the counts.", "The d shell of Ba is wide enough to take in part of the neighbours' states, so its weight at the Fermi level can be too high.", "These states are calculated without spin–orbit coupling, which would split Ba 5p."], "structure": {"cell": {"a": 5.42, "b": 10.729, "c": 15.112}, "sites": [["Ba", "8i", 0, 0, 0.3557], ["Cu", "4a", 0, 0, 0], ["Cu", "8e", 0.25, 0.25, 0], ["Cu", "8f", 0.25, 0.25, 0.25], ["Ga", "16m", 0, 0.1753, 0.123]], "relaxed_in": "r²SCAN", "starting_structure": "a calculated one from the Alexandria database"}, "values": {"filled_shells": {"Ba 5p": {"electrons_per_atom": 5.9, "centre_eV": -13.72, "lower_mark_eV": -13.9, "upper_mark_eV": -12.8}, "Cu 3d": {"electrons_per_atom": 9.7, "centre_eV": -3.22, "lower_mark_eV": -4.0, "upper_mark_eV": -2.5}, "Ga 4s": {"electrons_per_atom": 1.4, "centre_eV": -6.31, "lower_mark_eV": -8.6, "upper_mark_eV": -1.7}, "Ga 4p": {"electrons_per_atom": 2.7, "centre_eV": -2.68, "lower_mark_eV": -7.0, "upper_mark_eV": -0.4}}, "states_at_the_fermi_level_per_eV_per_atom": 0.41, "mean_states_per_eV_per_atom_in_ranges_from_the_fermi_level": {"−1.5 to 0 eV": 0.44, "−0.3 to 0 eV": 0.46, "0 to 0.3 eV": 0.41, "0 to 1.5 eV": 0.39}, "shares_at_the_fermi_level_percent": {"Ga 4p": 47, "Ba 5d": 25, "Cu 3d": 10, "Ga 4s": 4, "the rest": 13}, "states_at_the_fermi_level_per_eV_per_atom_of_its_element": {"Ba 5d": 0.57, "Cu 3d": 0.094, "Ga 4s": 0.05, "Ga 4p": 0.53}}, "ground_state": {"method": "r²SCAN", "program": "our DFT code", "energy_above_hull_meV_per_atom": 96, "magnetic_order": "none"}, "notes_on_the_results": {"notes": ["Within 1.5 eV of the Fermi level the density of states, per eV and atom and averaged over about 0.1 eV, is highest (0.68) at −1.15 eV. It stays above half of that from −2.18 to −0.78 eV, which reaches beyond those 1.5 eV. Within 1.5 eV of the Fermi level it is lowest (0.27) at −0.55 eV."]}, "run_times": {"this_property": ["Our DFT code, r²SCAN single point with density of states, 2 runs (11 atoms, 8×8×8 k-mesh, 14×14×14 k-mesh for the density of states): 36 to 38 s each on 16 vCPUs (AMD EPYC).", "Of these, the runs added for the analysis of the shells (methods run: r²SCAN) used 9.6 vCPU-minutes.", "Of these, the runs added for the analysis of the Fermi level (methods run: r²SCAN) used 10 vCPU-minutes.", "A calculation may also rest on runs that weren't added for it."]}}